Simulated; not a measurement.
{"formula": "Rb3Sb2Br9", "space_group": "P-3m1", "property": "relaxed structure and ground state", "method": {"name": "r²SCAN+D4", "program": "dft", "in_general": "The crystal is relaxed with density functional theory in a plane-wave PAW code, using r²SCAN+D4, with spin. That is r²SCAN, a meta-GGA functional, with the D4 correction for dispersion forces. DFT starts from a learned potential's guess (PET-MAD or PET-OMat) where that lies near the starting structure, and from the starting structure too where the guess goes far. A few collinear magnetic orders are tried wherever a moment survives, and the relaxation keeps the starting symmetry unless such an order lowers it. All this is at 0 K, for perfectly ordered crystals, without zero-point energy, spin–orbit coupling or a Hubbard U. D4 adds an attraction between pairs of atoms, whose strength goes by their elements, their numbers of neighbours and their estimated charges, and a term for triples. For many elements the pairs' strength can change abruptly with the number of neighbours, which put steps of up to 40 meV per atom in the energies of their measured crystals as we scaled the cells. Such steps turned up with Be, Na, Mg, K, Ca, Cr, Mn, Fe, Co, Ni, Rb, Sr, Tc, Ru, Pd, In, Sn, Cs, Ba, Eu, Re, Os, Tl and Pb, though seldom with some of them. Smaller ones, of up to about 7 meV per atom, also turned up with some of the other elements, most often Mo and W."}, "notes": ["The dispersion term of r²SCAN+D4 can change abruptly with an atom's number of neighbours. As we scaled measured crystals' cells, this put steps of up to 11 meV per atom in the energies of some with Rb. We didn't check this crystal or its elements' references for such a step. One could make its cell and energy wrong."], "structure": {"cell": {"a": 7.815, "c": 9.671}, "sites": [["Rb", "1a", 0, 0, 0], ["Rb", "2d", "1/3", "2/3", 0.331], ["Sb", "2d", "1/3", "2/3", 0.8087], ["Br", "3e", 0.5, 0, 0], ["Br", "6i", 0.1675, 0.8325, 0.6602]], "relaxed_in": "r²SCAN+D4", "starting_structure": "a calculated one from the Materials Project", "before_relaxation": {"space_group": "P-3m1", "cell": {"a": 7.853, "c": 9.705}, "sites": [["Rb", "1a", 0, 0, 0], ["Rb", "2d", "1/3", "2/3", 0.3326], ["Sb", "2d", "1/3", "2/3", 0.8093], ["Br", "3e", 0.5, 0, 0], ["Br", "6i", 0.1687, 0.8313, 0.6597]]}}, "values": {"volume_Å3_per_atom": 36.54, "density_g_per_cm3": 3.96, "formation_energy_eV_per_atom": -1.277, "band_gap_eV": 2.05, "least_direct_gap_eV": 2.05, "magnetic_order": "none"}, "notes_on_the_results": {"notes": ["Relaxed Rb₃Sb₂Br₉: space group P-3m1, 14 atoms in the primitive cell, 36.54 Å³ per atom, 3.96 g/cm³", "Neighbours: Rb1 has 12 Br (6 at 3.91 and 6 at 3.99 Å) [RbBr₁₂ cuboctahedron]. Rb2 has 12 Br (3 at 3.90, 6 at 3.91 and 3 at 3.92 Å) [RbBr₁₂ cuboctahedron]. Sb has 6 Br (3 at 2.66 and 3 at 2.92 Å) [SbBr₆ octahedron, angles 84 to 94°]. Br1 has 2 Sb at 2.92 Å (180° apart) and 4 Rb (2 at 3.91 and 2 at 3.92 Å). Br2 has 1 Sb at 2.66 Å and 4 Rb (1 at 3.90, 2 at 3.91 and 1 at 3.99 Å).", "Formation energy: −1.277 eV per atom, from bcc Rb (space group Im-3m), rhombohedral Sb (space group R-3m) and solid Br₂ (space group Cmce).", "Magnetism: no moments survive from a start with parallel spins.", "Band gap (r²SCAN+D4): 2.05 eV, direct, at Γ."]}, "run_times": {"this_calculation": ["r²SCAN+D4 single point (14 atoms, 18 k-points, spin-polarised): 22 s on 4 vCPUs (Intel Xeon).", "r²SCAN+D4 relaxation (14 atoms, 18 k-points, 6 steps): 25 s on 4 vCPUs (Intel Xeon).", "r²SCAN+D4 relaxation (14 atoms, 100 k-points, 2 steps): 7 s on 16 vCPUs (AMD EPYC).", "r²SCAN+D4 single point with band energies (14 atoms, 18 k-points, bands at 44 k-points): 5 s on 16 vCPUs (AMD EPYC).", "r²SCAN+D4 single point with band energies, 2 runs (14 atoms, 18 k-points): 15 s (bands at 12 k-points) and 19 s (bands at 16 k-points) on 4 vCPUs (Intel Xeon).", "Together these used 8.6 vCPU-minutes."]}}